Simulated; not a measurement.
{"formula": "K2ZnSn2Se6", "space_group": "P4/ncc", "property": "relaxed structure and ground state", "method": {"name": "BLYP", "program": "dft", "in_general": "The crystal is relaxed with density functional theory in a plane-wave PAW code, using BLYP, a GGA functional, with spin. DFT starts from a learned potential's guess (PET-MAD or PET-OMat) where that lies near the starting structure, and from the starting structure too where the guess goes far. A few collinear magnetic orders are tried wherever a moment survives, and the relaxation keeps the starting symmetry unless such an order lowers it. All this is at 0 K, for perfectly ordered crystals, without zero-point energy, spin–orbit coupling, a Hubbard U or long-range dispersion forces."}, "structure": {"origin_choice": 2, "cell": {"a": 8.795, "c": 20.431}, "sites": [["K", "4c", 0.25, 0.25, 0.0483], ["K", "4c", 0.25, 0.25, 0.329], ["Zn", "4b", 0.75, 0.25, 0], ["Sn", "8e", 0.75, 0.25, 0.162], ["Se", "8f", 0.0931, 0.9069, 0.25], ["Se", "16g", 0.0815, 0.6026, 0.0814]], "relaxed_in": "BLYP", "starting_structure": "a measured one from the Crystallography Open Database", "before_relaxation": {"space_group": "P4/ncc", "origin_choice": 2, "cell": {"a": 8.151, "c": 19.57}, "sites": [["K", "4c", 0.25, 0.25, 0.0252], ["K", "4c", 0.25, 0.25, 0.3234], ["Zn", "4b", 0.75, 0.25, 0], ["Sn", "8e", 0.75, 0.25, 0.1617], ["Se", "8f", 0.0853, 0.9147, 0.25], ["Se", "16g", 0.0711, 0.5924, 0.0815]]}}, "values": {"volume_Å3_per_atom": 35.91, "density_g_per_cm3": 3.59, "formation_energy_eV_per_atom": -0.751, "band_gap_eV": 1.42, "least_direct_gap_eV": 1.44, "magnetic_order": "none"}, "measured": ["Measured at an unlisted temperature: a = 8.151 Å and c = 19.570 Å (Zhou et al., Dalton Transactions, 2016; COD 7038846). The relaxed volume is 21.6% larger. In the measured cell, the relaxed fractional coordinates put the farthest atom 0.45 Å from its measured place. One K atom's nearest K in the measured crystal lies at 3.95 Å, and in the relaxed one those two lie 4.48 Å apart. One K atom's 8 nearest Se in the measured crystal lie at a mean of 3.46 Å, and in the relaxed one the same atoms lie at a mean of 3.83 Å. Either the calculation or the measurement may be at fault, since published coordinates are often much less sure than the cell."], "notes_on_the_results": {"notes": ["Relaxed K₂ZnSn₂Se₆: space group P4/ncc, 44 atoms in the primitive cell, 35.91 Å³ per atom, 3.59 g/cm³", "Neighbours: K1 has 8 Se (4 at 3.50 and 4 at 4.15 Å). K2 has 8 Se (4 at 3.68 and 4 at 3.69 Å). Zn has 4 Se at 2.58 Å [ZnSe₄ tetrahedron, angles 100 to 115°]. Sn has 4 Se (2 at 2.57 and 2 at 2.65 Å) [SnSe₄ tetrahedron, angles 95 to 118°]. Se1 has 2 Sn at 2.65 Å (85° apart) and 2 K at 3.69 Å. Se2 has 1 Sn at 2.57 Å, 1 Zn at 2.58 Å (Sn–Se–Zn 80°) and 3 K (1 at 3.50, 1 at 3.68 and 1 at 4.15 Å). The shortest Zn–Sn distance is 3.31 Å and Sn–Sn 3.60 Å.", "DFT ends in this structure from a learned potential's guess, which lay near the starting structure.", "Formation energy: −0.751 eV per atom, from bcc K (space group Im-3m), hcp Zn (space group P6_3/mmc), grey Sn (space group Fd-3m) and trigonal Se (space group P3_121).", "Magnetism: no moments survive from a start with parallel spins.", "Band gap (BLYP): 1.42 eV, indirect, from a point near k = (0.23, 0.23, 0) to Γ. At their nearest, the two edges' k-points lie 0.24 Å⁻¹ apart. The least direct gap is 1.44 eV, at Γ. Here k is in the reciprocal axes of the conventional cell."]}, "run_times": {"this_calculation": ["The learned potential PET-MAD, first guess at the structure, which DFT may not use (44 atoms): 12 s on 4 vCPUs (Intel Xeon).", "BLYP single point (44 atoms, 8 k-points, spin-polarised): 71 s on 4 vCPUs (AMD EPYC).", "BLYP relaxation, 3 runs (44 atoms): from 19 s (32 k-points, 2 steps) to 49 s (8 k-points, 7 steps) on 16 vCPUs, summing to 1.8 min.", "BLYP single point with band energies, 2 runs (44 atoms, 8 k-points): 21 s (bands at 18 k-points) and 70 s (bands at 19 k-points) on 16 vCPUs (AMD EPYC).", "Together these used 58 vCPU-minutes."]}}